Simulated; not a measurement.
{"formula": "C16H11Cl2CuN3O2", "space_group": "P-1", "property": "effective masses", "method": {"name": "r²SCAN+rVV10 without spin–orbit coupling or phonons, as the bare bands' conductivity masses, averaged over each edge's carriers at 300 K", "program": "The DFT code and BoltzTraP2 26.3.1"}, "notes": ["A carrier's mass is the harmonic mean over directions.", "The distance to the next band is the least at one k-point, among the states within 0.1 eV of the edge.", "The moments are held in their order, which a real crystal may have lost at 300 K. Another order, even of nearly the same energy, can halve or double a heavy mass.", "Values are capped at 50 mₑ. A heavier mass is only rough, and the interpolation's noise can make it far too light.", "The remaining notes are on the crystal's structure and ground state.", "r²SCAN binds monovalent Cu in halides too weakly against divalent Cu and the metal, by 0.3 to 0.5 eV for each Cu atom in our tests against measurement. So it makes the real CuCl, CuBr and CuI unstable, and halides with less Cu too stable.", "Without a U, the gap in r²SCAN+rVV10 of a compound with moments on an open d shell can be several times too narrow.", "r²SCAN+rVV10 can choose the wrong magnetic order, or give one to a crystal that really has none."], "caution": "Some of these results are doubtful; see the notes after them.", "structure": {"cell": {"a": 8.279, "b": 9.233, "c": 10.339, "alpha": 83.47, "beta": 85.61, "gamma": 70.65}, "sites": [["Cu", "2i", 0.0846, 0.0995, 0.3782], ["C", "2i", 0.0094, 0.3116, 0.9255], ["C", "2i", 0.0162, 0.1824, 0.0094], ["C", "2i", 0.0792, 0.4104, 0.3352], ["C", "2i", 0.1068, 0.5461, 0.3534], ["C", "2i", 0.1575, 0.3526, 0.8943], ["C", "2i", 0.1691, 0.0939, 0.0672], ["C", "2i", 0.1696, 0.4857, 0.8138], ["C", "2i", 0.2377, 0.5381, 0.4327], ["C", "2i", 0.2696, 0.6826, 0.7458], ["C", "2i", 0.2925, 0.2664, 0.4727], ["C", "2i", 0.3091, 0.2655, 0.958], ["C", "2i", 0.3145, 0.1373, 0.0441], ["C", "2i", 0.3108, 0.535, 0.8163], ["C", "2i", 0.3318, 0.3964, 0.4938], ["C", "2i", 0.3722, 0.7882, 0.7318], ["C", "2i", 0.4662, 0.438, 0.8759], ["O", "2i", 0.3977, 0.5391, 0.1285], ["O", "2i", 0.4572, 0.3018, 0.9406], ["N", "2i", 0.0558, 0.5954, 0.7365], ["N", "2i", 0.116, 0.7174, 0.6971], ["N", "2i", 0.1692, 0.2737, 0.3936], ["H", "2i", 0.0273, 0.6564, 0.3107], ["H", "2i", 0.0988, 0.8486, 0.9689], ["H", "2i", 0.1121, 0.6185, 0.1139], ["H", "2i", 0.1752, -0.0076, 0.1332], ["H", "2i", 0.2608, 0.6444, 0.4464], ["H", "2i", 0.3172, 0.88, 0.7963], ["H", "2i", 0.3612, 0.1531, 0.5178], ["H", "2i", 0.3702, 0.8442, 0.6331], ["H", "2i", 0.4311, 0.0738, 0.0937], ["H", "2i", 0.4345, 0.3833, 0.5577], ["H", "2i", 0.5026, 0.7243, 0.7595], ["Cl", "2i", 0.0415, 0.0768, 0.6363], ["Cl", "2i", 0.3527, 0.9272, 0.3617]], "relaxed_in": "r²SCAN+rVV10", "starting_structure": "a measured one from the Crystallography Open Database"}, "values": {"electron_mass_mₑ": "over 50", "electron_masses_by_direction_mₑ": {"at 17° from [11−1]": "over 50", "at 6° from [101]": "over 50", "at 20° from [1−1−1]": "over 50"}, "electron_density_of_states_mass_mₑ": 15, "effective_density_of_conduction_states_at_300_K_per_cm3": 1.5e+21, "distance_to_the_next_conduction_band_of_its_spin_eV": 0.02, "hole_mass_mₑ": "over 50", "hole_masses_by_direction_mₑ": {"at 17° from [01−1]": "over 50", "at 16° from [011]": "over 50", "at 11° from the normal to the bc plane": "over 50"}, "hole_density_of_states_mass_mₑ": 13, "effective_density_of_valence_states_at_300_K_per_cm3": 1.2e+21, "distance_to_the_next_valence_band_of_its_spin_eV": 0.02}, "ground_state": {"method": "r²SCAN+rVV10", "program": "dft", "energy_above_hull_meV_per_atom": 270, "magnetic_order": "antiferromagnetic"}, "notes_on_the_results": {"notes": ["Electrons: 350 mₑ at 17° from [11−1], 1000 at 6° from [101] and 15000 at 20° from [1−1−1], with a harmonic mean of 770. Their density-of-states mass, with all bands and valleys, is 15.1 mₑ. At the edge's own wavevector, the next band of its spin lies 0.04 eV higher. Among the states within 0.1 eV of the edge, that vertical distance falls to about 0.02 eV.", "Holes: 71 mₑ at 17° from [01−1], 230 at 16° from [011] and 540 at 11° from the normal to the bc plane, with a harmonic mean of 150. Their density-of-states mass, with all bands and valleys, is 12.9 mₑ. At the edge's own wavevector, the next band of its spin lies 0.07 eV lower. Among the states within 0.1 eV of the edge, that vertical distance falls to about 0.02 eV.", "The gap of these bands, 1.52 eV, is well under HSE06's, 3.29, but HSE06 can overstate the gaps of such compounds, so either may be the nearer.", "The magnetic cell is twice as large as the crystal's primitive cell. That folds the bands, so the next band can be the same one, brought from another wavevector."], "on_the_method": {"known_error": "We have no test on magnets or on crystals of molecules or on bands as narrow as its electrons' and holes', whose masses depend strongly on the functional, and whose real carriers often hop as small polarons."}}, "run_times": {"this_property": ["r²SCAN+rVV10 single point with band energies, 7 runs (140 atoms, 32 k-points, spin-polarised): from 2.5 min (bands at 1 k-point) to 10 min (bands at 160 k-points) on 16 vCPUs (Intel Xeon), summing to 49 min.", "BoltzTraP2, band interpolation and Boltzmann transport (140 atoms, 22 bands, 26 irreducible k-points): 5 s on 4 vCPUs (AMD EPYC).", "Together these used 13 vCPU-hours."]}}